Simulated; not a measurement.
{"formula": "AlTaO4", "space_group": "Pbcn", "property": "effective masses", "method": {"name": "r²SCAN without spin–orbit coupling or phonons, as the bare bands' conductivity masses, averaged over each edge's carriers at 300 K", "program": "The DFT code and BoltzTraP2 26.3.1", "known_error": "In our tests against HSE06 with spin–orbit coupling, r²SCAN's mean masses were 8% off for the electrons of 12 semiconductors and 13% off for the holes of nine, which were mostly too light."}, "notes": ["A carrier's mass is the harmonic mean over directions.", "The distance to the next band is the least at one k-point, among the states within 0.1 eV of the edge.", "Coordinates of k are in the reciprocal axes of the conventional cell.", "The remaining notes are on the crystal's structure and ground state.", "In a wide-gap oxide of Ti, V, Nb, Ta, Mo or W, the gap in r²SCAN is typically 0 to 15% below the measured edge of absorption, by our tests."], "values": {"electron_mass_mₑ": 1.1, "electron_masses_by_direction_mₑ": {"along c": 0.79, "along a": 1.3, "along b": 1.6}, "electron_density_of_states_mass_mₑ": 2.3, "effective_density_of_conduction_states_at_300_K_per_cm3": 8.7e+19, "conduction_bottom_at": "near k = (0, 0, 0.43)", "distance_to_the_next_conduction_band_eV": 0.0, "hole_mass_mₑ": 1.8, "hole_masses_by_direction_mₑ": {"along a": 1.2, "along c": 1.7, "along b": 4.8}, "hole_density_of_states_mass_mₑ": 3.2, "effective_density_of_valence_states_at_300_K_per_cm3": 1.4e+20, "valence_top_at": "near k = (0.39, 0, 0)", "distance_to_the_next_valence_band_eV": 0.0}, "structure": {"cell": {"a": 4.473, "b": 11.287, "c": 4.758}, "sites": [["Al", "4c", 0, 0.0652, 0.25], ["Ta", "4c", 0, 0.3319, 0.25], ["O", "8d", 0.2261, 0.1873, 0.081], ["O", "8d", 0.2329, 0.0574, 0.577]], "relaxed_in": "r²SCAN", "starting_structure": "a measured one from the Crystallography Open Database"}, "ground_state": {"method": "r²SCAN", "program": "dft", "energy_above_hull_meV_per_atom": 0, "magnetic_order": "none"}, "run_times": {"this_property": ["r²SCAN single point with band energies, 6 runs (24 atoms, 40 k-points): from 10 s (bands at 48 k-points) to 44 s (bands at 246 k-points) on 16 vCPUs, summing to 2.9 min.", "BoltzTraP2, band interpolation and Boltzmann transport (24 atoms, 11 bands, 735 irreducible k-points): 22 s on 4 vCPUs (AMD EPYC).", "Together these used 47 vCPU-minutes."]}}